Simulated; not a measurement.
{"formula": "TiPd", "space_group": "Pmma", "property": "relaxed structure and ground state", "method": {"name": "BEEF-vdW", "program": "VASP 6.6.1", "in_general": "The crystal is relaxed with density functional theory in VASP, a plane-wave PAW code, using BEEF-vdW, a nonlocal van der Waals functional that was trained on molecules, solids and surfaces, with spin. DFT starts from a learned potential's guess (PET-MAD or PET-OMat) where that lies near the starting structure, and from the starting structure too where the guess goes far. A few collinear magnetic orders are tried wherever a moment survives, and the relaxation keeps the starting symmetry unless such an order lowers it. All this is at 0 K, for perfectly ordered crystals, without zero-point energy, spin–orbit coupling or a Hubbard U. VASP gives the energies, forces and stresses, and our own optimiser moves the atoms and the cell, with the stress corrected for the finite cutoff."}, "structure": {"cell": {"a": 4.612, "b": 2.815, "c": 4.91}, "sites": [["Ti", "2e", 0.25, 0, 0.2022], ["Pd", "2f", 0.25, 0.5, 0.6895]], "relaxed_in": "BEEF-vdW", "starting_structure": "a calculated one from the Materials Project", "before_relaxation": {"space_group": "Pmma", "cell": {"a": 4.57, "b": 2.775, "c": 4.876}, "sites": [["Ti", "2e", 0.25, 0, 0.2025], ["Pd", "2f", 0.25, 0.5, 0.6866]]}}, "values": {"volume_Å3_per_atom": 15.94, "density_g_per_cm3": 8.04, "formation_energy_eV_per_atom": -0.487, "band_gap_eV": 0.0, "magnetic_order": "none"}, "notes_on_the_results": {"notes": ["Relaxed TiPd: space group Pmma, 4 atoms in the primitive cell, 15.94 Å³ per atom, 8.04 g/cm³", "Neighbours: Ti has 8 Pd (4 at 2.75, 2 at 2.78 and 2 at 2.88 Å) and 4 Ti (2 at 2.82 and 2 at 3.04 Å) [anticuboctahedron]. Pd has 8 Ti (4 at 2.75, 2 at 2.78 and 2 at 2.88 Å) and 4 Pd (2 at 2.82 and 2 at 2.96 Å) [anticuboctahedron].", "Formation energy: −0.487 eV per atom, from hcp Ti (space group P6_3/mmc) and fcc Pd (space group Fm-3m, ferromagnetic in BEEF-vdW, unlike the real metal).", "Magnetism: no moments. No lower state came from starting with parallel or opposed spins. The first, coarse run had moments, which died in the relaxation.", "Band gap (BEEF-vdW): none, so it is a metal. The density of states at the Fermi level, averaged over about 0.1 eV, is 1.24 per eV per atom."]}, "run_times": {"this_calculation": ["VASP, BEEF-vdW single point, 9 runs (light settings): from 31 s (4 atoms, 72 k-points, spin-polarised) to 3.4 min (8 atoms, 192 k-points, spin-polarised) on 16 vCPUs, summing to 11 min.", "The learned potential PET-OMat, finite-difference Hessian to precondition DFT's relaxation, 3 runs (4 atoms): 8 to 11 s each on 4 vCPUs, summing to 28 s.", "VASP, BEEF-vdW relaxation, 3 runs (4 atoms, 3 steps): from 3.1 min (320 k-points, spin-polarised) to 6.8 min (1,664 k-points) on 16 vCPUs, summing to 14 min.", "VASP, BEEF-vdW single point with band energies (4 atoms, 672 k-points, bands at 307 k-points): 77 s on 16 vCPUs (Intel Xeon).", "Together these used 7.1 vCPU-hours."]}}